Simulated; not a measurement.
{"formula": "Mg2ZnSe2S", "space_group": "Cmc2_1", "property": "point defect", "of": {"defect": "S on Se's site"}, "method": {"name": "r²SCAN supercell at one k-point, searched from several starting structures in PBEsol, corrected for its size, and set against HSE06's band edges", "program": "VASP 6.6.1, with our DFT code for the band edges and the permittivity, and pydefect 0.10.1 for the correction", "known_error": "This sort of defect wasn't checked systematically, but donors' levels deeper than 0.1 eV were 0.4 eV from measured ones on average, and anion vacancies' 0.6 eV, and localised holes were up to 0.8 eV too deep; formation energies were 0.5 eV off for Schottky and Frenkel pairs, nearly all in halides, and a like calculation of neutral oxygen vacancies was 0.8 eV off."}, "notes": ["Charges from +2 to −2 were calculated, in a supercell of 48 atoms whose images lie 9.6 Å apart. There, at one mean-value k-point, away from Γ, VASP relaxed 17 defect structures with PBEsol, and then, with r²SCAN, the best at each charge that the defect held. A relaxation stops, often at its first step in the second functional, once it is predicted to gain under 4 meV more in the first or 8 meV in the second, and that gain is counted. One that runs out of steps may have up to 50 meV left. The size correction (after Kumagai and Oba) uses a static permittivity of 7.2 to 7.8 by axis.", "An electron that might trap itself beside it wasn't sought. Only the nearest neighbours are listed, so longer bonds may be left out. HSE06 often makes so wide a gap too narrow, by a few tenths of an eV or, in the widest, by over 2 eV, so levels may lie further from one edge or both than is given, and one just inside the true gap may be missed. The edges' error also passes into the formation energies of charged states, and of those with a shallow or localised carrier.", "The remaining notes are on the crystal's structure and ground state.", "The gap in r²SCAN is typically 20 to 30% too narrow, by our tests."], "caution": "Some of these results are doubtful; see the notes after them.", "structure": {"cell": {"a": 12.335, "b": 7.063, "c": 6.575}, "sites": [["Mg", "8b", 0.1598, 0.1744, 0], ["Zn", "4a", 0, 0.3483, 0.4813], ["Se", "8b", 0.1596, 0.1752, 0.6086], ["S", "4a", 0, 0.3472, 0.1233]], "relaxed_in": "r²SCAN", "starting_structure": "a calculated one from the Alexandria database"}, "values": {"host_band_gap_eV": 3.53, "stable_charges": [1, 0], "transition_levels": [{"charges": "+1/0", "above_valence_band_eV": 0.15, "below_conduction_band_eV": 3.39, "kind": "hole localised at the defect"}], "formation_energy_with_fermi_level_at_valence_band_top_eV": {"+1": -0.01, "0": 0.13}, "formation_energy_with_fermi_level_in_mid_gap_eV": 0.13, "growth_for_these_energies": {"favours_the_defect": "most", "chemical_potentials_from_elements_at_0_K_eV": {"S": -2.11, "Se": -1.7}, "in_equilibrium_with": ["the phases into which the crystal would decompose, in its place", "solid MgS from the Materials Project", "solid MgSe from the Materials Project"]}, "unpaired_electrons": {"+1": 1, "0": 0}}, "ground_state": {"method": "r²SCAN", "program": "our DFT code", "energy_above_hull_meV_per_atom": 30, "magnetic_order": "none"}, "notes_on_the_results": {"notes": ["Aligned by the mean electrostatic potential, HSE06's valence-band top lies 0.38 eV below r²SCAN's, and its conduction-band bottom 0.04 eV above r²SCAN's, whose gap is 3.12 eV with the supercell's settings. Unless it is said below, a deep level stays put while those edges move, so its depth changes by that edge's shift.", "At the level (+1/0) the hole is localised on a single Se (one with 3 Mg and 1 Zn neighbours). Its energy is taken from the orbital that it empties, in the distorted cell with that orbital filled, since r²SCAN would spread it out, and moves with the valence-band top from r²SCAN to HSE06.", "At a charge of 0, it has 1 Zn at 2.37 Å and 3 Mg at 2.47 Å, where Se had 1 Zn at 2.46 Å and 3 Mg at 2.57 Å. At a charge of +1 the defect has the localised hole. 74% of its orbital is on one Se. The Se's bond to Zn, of 2.48 Å, lengthens by 0.03 Å, and its 3 bonds to Mg, of 2.58 Å, lengthen by between 0.03 and 1.24 Å. The Se moves 0.49 Å relative to those neighbours.", "These energies put the crystal 30 meV per atom above its competing phases of other formulas, so it is taken as level with them, which narrows the chemical potentials' range or fixes them.", "These further numbers aren't settled. The distortion that traps the hole costs 1.18 eV, so that its light would peak at 2.21 eV.", "With the Fermi level less than 0.01 eV above the valence-band top its energy is below zero, so it would form until it had pushed the Fermi level back."]}, "run_times": {"this_property": ["Our DFT code, r²SCAN single point (12 atoms, 36 k-points): 10 s on 4 vCPUs (AMD EPYC).", "Our DFT code, HSE06 single point (12 atoms, 3×3×3 k-mesh): 38 s on 16 vCPUs (AMD EPYC).", "Our DFT code, r²SCAN single point with band energies (12 atoms, 64 k-points, bands at 4 k-points): 14 s on 4 vCPUs (AMD EPYC).", "Our DFT code, r²SCAN DFPT Γ-point phonons, permittivity and Born charges with their ground state (12 atoms, 36 k-points, further k-points of its own for the field's response): 40 s on 16 vCPUs (AMD EPYC).", "pydefect, finite-size charge corrections, 17 runs: 2 to 4 s each on 4 vCPUs (AMD EPYC), summing to 45 s.", "Its runs, timed or not, include those on the perfect crystal, and any on an element, but not those behind its hull of competing phases."]}}